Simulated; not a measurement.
{"title": "Infrared bands before and after a step. Ligand exchange on a hydrogen-ended face, on Si₀.₅Ge₀.₅(100)-(2×1), with one H on each dimer atom: MoO₂Cl₂ binds at Si–H and loses Cl as HCl", "sort": "ligand exchange on a hydrogen-ended face", "process": "Steps of this sort occur in a precursor's half-cycle of atomic layer deposition. These molecules and this surface are one of many combinations that were calculated for comparison, and need not be a working process.", "equation": "Si–H* + MoO₂Cl₂ → Si–MoO₂Cl* + HCl", "notation": "A star marks what is bound to the surface.", "surface": "Si₀.₅Ge₀.₅(100)-(2×1), with one H on each dimer atom", "molecules": ["MoO₂Cl₂, dichlorodioxomolybdenum", "HCl, hydrogen chloride"], "series": [{"series": "on several surfaces: MoO₂Cl₂ binds at X–H and loses Cl as HCl", "what_changes": "the surface", "here": "Si₀.₅Ge₀.₅(100)-(2×1), with one H on each dimer atom"}], "method": {"structures": "The slab was cut from the bulk crystal, with 7 atomic layers and an H-capped back. The lowest 2 layers and their H are held. The cell has r²SCAN+rVV10's own lattice constants. The alloy is one random arrangement, with each layer half Ge and every dimer Si–Ge, whereas Ge gathers at a real face. A learned potential (or in a few steps a rule) proposed the step's product, and r²SCAN+rVV10 in our DFT code relaxed it and the surface before the step. Lower forms may exist. The periodic cell is 11.07 by 11.07 Å at 90°, with about 10 Å of vacuum along z. For this record each method relaxed all but the 32 held atoms again, in that same cell, by our quasi-Newton optimiser on VASP's forces, to 0.015 eV/Å unless a doubt says otherwise.", "dft": "Plane-wave PAW DFT in VASP 6.6.1, with a cutoff of 520 eV, a 2×2 mesh of k-points shifted from Γ by 0.5 and 0.5 of a step, Gaussian smearing of 0.01 eV, a dipole correction, and no spin unless a note says so. The slab's Ge has no semicore shells, but for some or all of the atoms that move. A value is r²SCAN+rVV10's unless it names another method.", "vibrations": "Each method's force constants are from central differences of its forces, at ±0.03 Å, or ±0.015 Å for an H on C, N, O, F or another H. Only the atoms whose positions are listed move: the added and the reacting groups, some other groups whose bond to H the step stretches, shortens or turns, and some of the atoms that hold them. The others are held in place, and atoms that a translation of the slab relates share their constants.", "bands": "A band gathers nearby modes with one assignment, and gives their summed intensity and their mean wavenumber, weighted by the intensities of r²SCAN+rVV10's modes. Another method's modes, and those with every moving H replaced by D, are matched by overlap, and left out where that is poor. Modes under 300 cm⁻¹ aren't given, nor the slab's own, nor most that are dark because like groups move out of phase. A band's coupling is the kinetic energy that the held neighbours would have as free masses, as a share of its own. It's stated from 4%, where the band is less sure, and the band is left out from 8%, or from 30% for a ligand's own motion. Some that are given still lie among the slab's own phonons, and would mix with them.", "assignments": "Our code makes the assignments, by each bond's share of the potential energy and the bends' kinetic energies. Shares are rough for bends, and for bonds in a ring or a bridge, so a name with a share under half is unsure too. “On” lists a group's bonded neighbours, and a dash says nothing of a bond's order. Symmetric and antisymmetric compare a bridge's bonds to like atoms, and otherwise the like bonds of the atom that is named first. A skeletal bend changes the directions of the named atom's bonds to heavy atoms. Its share is scaled down above 1100 cm⁻¹, where such motion is mostly recoil. A force constant is the Cartesian one between the bond's two atoms, along the bond, and not a valence one.", "intensities": "An intensity is the usual double-harmonic one, per mole of cells, for only the named directions of the field. The normal one is from the slope of the whole cell's dipole, so it includes the slab's screening, and is that for a field in the vacuum. That slope is found from the forces in fields of ±0.1 V/Å. The in-plane one sums both directions, from PBEsol's Born charges by perturbation theory, with no dipole correction. These are rough on so few k-points, and what their sum misses zero by is taken off the slab's own heavy atoms. ", "anharmonicity": "“With anharmonicity” is an estimate for stretches of H, which takes each bond as a Morse oscillator whose exponent is from DFT's forces at ±0.06 Å, with one exponent for all of a carbon's H. It's rough for hydrogen-bonded groups."}, "known_errors": ["Against 31 measured bands of groups on semiconductors, r²SCAN+rVV10's wavenumbers (with anharmonicity for stretches of H, and otherwise harmonic) are a median 0.6% off, or 12 cm⁻¹, with 12 too high. 30 are within 6%, and the worst is 7% off. Of 23 differences of 20 cm⁻¹ or more between like bands, 23 have the right sign, and their median error is 30%. That passed our marks, which were a median of 2.5%, nine in ten within 6%, four signs in five, and differences to 50%.", "Intensities weren't checked on surfaces. In 21 measured bands of 8 small gases, r²SCAN+rVV10's are a median 18% off, and lie between 0.7 and 1.6 times the measured ones, which are themselves unsure by 10 to 20%.", "On 10 structures, letting one more shell of atoms move moved the bands above 1200 cm⁻¹ by a median of under 0.1% (at most 0.9%), and moved or split the lower ones by a median 0.7% (at most 7.4%). The former's intensities of over 10 km/mol changed by a median of under 1% (at most 87%).", "On 10 structures, a cutoff of 800 eV with finer grids (or on a metal a finer k-mesh and semicore shells) moved the bands above 1200 cm⁻¹ by a median 0.4% (at most 0.9%), and moved or split the lower ones by a median 0.2% (at most 2.1%). The former's intensities of over 10 km/mol changed by a median 3% (at most 25%).", "Wavenumbers are unscaled, and are for this one structure at rest, with its periodic images moving in phase. Overtones, Fermi resonances, line widths, temperature, other conformers and sites, and coupling to groups that are held are all left out."], "before_the_step": {"moving_atoms": "Ge₂SiH₃", "modes_given": "9 of 18", "bands": [{"assignment": "Si–H stretch of SiH on two Ge and Si", "at": "Si49", "modes": 1, "harmonic_per_cm": {"r²SCAN+rVV10": 2158, "rev-vdW-DF2": 2079, "PBEsol": 2093}, "with_anharmonicity_per_cm": 2077, "harmonic_with_D_per_cm": 1553, "bond_Å": {"r²SCAN+rVV10": 1.492, "rev-vdW-DF2": 1.506, "PBEsol": 1.507}, "force_constant_eV_per_Å2": 16.2}, {"assignment": "Ge–H stretch of GeH on three Si", "at": "Ge50", "modes": 1, "harmonic_per_cm": {"r²SCAN+rVV10": 2068, "rev-vdW-DF2": 1980, "PBEsol": 2010}, "with_anharmonicity_per_cm": 1987, "harmonic_with_D_per_cm": 1472, "bond_Å": {"r²SCAN+rVV10": 1.539, "rev-vdW-DF2": 1.554, "PBEsol": 1.547}, "force_constant_eV_per_Å2": 15.0}, {"assignment": "Ge–H stretch of GeH on Ge and two Si", "at": "Ge54", "modes": 1, "harmonic_per_cm": {"r²SCAN+rVV10": 2062, "rev-vdW-DF2": 1973, "PBEsol": 2005}, "with_anharmonicity_per_cm": 1981, "harmonic_with_D_per_cm": 1468, "bond_Å": {"r²SCAN+rVV10": 1.54, "rev-vdW-DF2": 1.555, "PBEsol": 1.548}, "force_constant_eV_per_Å2": 15.0}, {"assignment": "bend of SiH on two Ge and Si", "at": "Si49", "modes": 2, "harmonic_per_cm": {"r²SCAN+rVV10": 613, "rev-vdW-DF2": 581, "PBEsol": 577}, "range_per_cm": [602, 619], "harmonic_with_D_per_cm": 454, "normal_intensity_km_per_mol": {"r²SCAN+rVV10": 0.3, "rev-vdW-DF2": 0.2, "PBEsol": 0.2}}, {"assignment": "bend of GeH on three Si", "at": "Ge50", "share_percent": 73, "mixed_with": "bend of GeH on Ge and two Si (26%)", "modes": 2, "harmonic_per_cm": {"r²SCAN+rVV10": 570, "rev-vdW-DF2": 542, "PBEsol": 542}, "range_per_cm": [559, 573], "harmonic_with_D_per_cm": 406, "normal_intensity_km_per_mol": {"r²SCAN+rVV10": 0.4, "rev-vdW-DF2": 0.3, "PBEsol": 0.2}}, {"assignment": "bend of GeH on Ge and two Si", "at": "Ge54", "share_percent": 74, "mixed_with": "bend of GeH on three Si (26%)", "modes": 2, "harmonic_per_cm": {"r²SCAN+rVV10": 565, "rev-vdW-DF2": 538, "PBEsol": 539}, "range_per_cm": [561, 567], "harmonic_with_D_per_cm": 403, "normal_intensity_km_per_mol": {"r²SCAN+rVV10": 0.0, "rev-vdW-DF2": 0.1, "PBEsol": 0.1}}], "agreement": "rev-vdW-DF2's wavenumbers lie a mean 4.5% below r²SCAN+rVV10's, and it agrees on the order of 4 of 4 pairs of bands 20 to 200 cm⁻¹ apart. PBEsol's wavenumbers lie a mean 4.0% below r²SCAN+rVV10's, and it agrees on the order of 4 of 4 pairs of bands 20 to 200 cm⁻¹ apart.", "positions_Å": "Si49 6.06 5.08 13.88; Ge50 8.79 7.78 13.88; Ge54 13.33 8.87 13.89; H73 5.72 5.50 15.27; H74 8.37 8.15 15.32; H78 13.73 8.53 15.33"}, "after_the_step": {"moving_atoms": "MoGe₂SiH₂O₂Cl", "modes_given": "11 of 27", "bands": [{"assignment": "Ge–H stretch of GeH on Ge and two Si", "at": "Ge54", "modes": 1, "harmonic_per_cm": {"r²SCAN+rVV10": 2099, "rev-vdW-DF2": 2014, "PBEsol": 2026}, "with_anharmonicity_per_cm": 2020, "harmonic_with_D_per_cm": 1494, "bond_Å": {"r²SCAN+rVV10": 1.534, "rev-vdW-DF2": 1.548, "PBEsol": 1.544}, "force_constant_eV_per_Å2": 15.5}, {"assignment": "Ge–H stretch of GeH on three Si", "at": "Ge50", "modes": 1, "harmonic_per_cm": {"r²SCAN+rVV10": 2087, "rev-vdW-DF2": 2005, "PBEsol": 2031}, "with_anharmonicity_per_cm": 2007, "harmonic_with_D_per_cm": 1486, "bond_Å": {"r²SCAN+rVV10": 1.536, "rev-vdW-DF2": 1.549, "PBEsol": 1.543}, "force_constant_eV_per_Å2": 15.3}, {"assignment": "symmetric Mo–O stretch of O on Mo", "at": "O82", "modes": 1, "harmonic_per_cm": {"r²SCAN+rVV10": 1009, "rev-vdW-DF2": 974, "PBEsol": 995}, "harmonic_with_D_per_cm": 1009, "bond_Å": {"r²SCAN+rVV10": 1.686, "rev-vdW-DF2": 1.699, "PBEsol": 1.689}, "force_constant_eV_per_Å2": 49.1}, {"assignment": "antisymmetric Mo–O stretch of O on Mo", "at": "O83", "modes": 1, "harmonic_per_cm": {"r²SCAN+rVV10": 970, "rev-vdW-DF2": 941, "PBEsol": 963}, "harmonic_with_D_per_cm": 970, "bond_Å": {"r²SCAN+rVV10": 1.69, "rev-vdW-DF2": 1.702, "PBEsol": 1.691}, "force_constant_eV_per_Å2": 48.0}, {"assignment": "bend of GeH on Ge and two Si", "at": "Ge54", "modes": 2, "harmonic_per_cm": {"r²SCAN+rVV10": 566, "rev-vdW-DF2": 534, "PBEsol": 531}, "range_per_cm": [559, 587], "harmonic_with_D_per_cm": 403, "normal_intensity_km_per_mol": {"r²SCAN+rVV10": 0.4, "rev-vdW-DF2": 0.4, "PBEsol": 0.3}}, {"assignment": "bend of GeH on three Si", "at": "Ge50", "modes": 2, "harmonic_per_cm": {"r²SCAN+rVV10": 565, "rev-vdW-DF2": 537, "PBEsol": 536}, "range_per_cm": [560, 569], "harmonic_with_D_per_cm": 403, "normal_intensity_km_per_mol": {"r²SCAN+rVV10": 0.0, "rev-vdW-DF2": 0.1, "PBEsol": 0.0}}, {"assignment": "Mo–Cl stretch of Cl on Mo", "at": "Cl84", "share_percent": 77, "mixed_with": "skeletal bend at Mo on Cl, two O and Si (16%)", "modes": 1, "harmonic_per_cm": {"r²SCAN+rVV10": 429, "rev-vdW-DF2": 415, "PBEsol": 428}, "harmonic_with_D_per_cm": 429, "bond_Å": {"r²SCAN+rVV10": 2.269, "rev-vdW-DF2": 2.277, "PBEsol": 2.258}, "force_constant_eV_per_Å2": 15.2}, {"assignment": "Mo–Si stretch of Si on two Ge, Mo and Si", "at": "Si49", "share_percent": 57, "mixed_with": "motion of the slab's own bonds (37%)", "coupling_percent": 5, "modes": 1, "harmonic_per_cm": {"r²SCAN+rVV10": 393, "rev-vdW-DF2": 379, "PBEsol": 382}, "harmonic_with_D_per_cm": 393, "normal_intensity_km_per_mol": {"r²SCAN+rVV10": 0.4, "rev-vdW-DF2": 0.5, "PBEsol": 0.6}, "bond_Å": {"r²SCAN+rVV10": 2.538, "rev-vdW-DF2": 2.541, "PBEsol": 2.537}, "force_constant_eV_per_Å2": 7.6}, {"assignment": "skeletal bend at Mo on Cl, two O and Si", "at": "Mo81", "share_percent": 68, "mixed_with": "Mo–Cl stretch of Cl on Mo (16%)", "modes": 1, "harmonic_per_cm": {"r²SCAN+rVV10": 323, "rev-vdW-DF2": 309, "PBEsol": 317}, "harmonic_with_D_per_cm": 323, "normal_intensity_km_per_mol": {"r²SCAN+rVV10": 0.1, "rev-vdW-DF2": 0.0, "PBEsol": 0.0}}], "agreement": "rev-vdW-DF2's wavenumbers lie a mean 4.0% below r²SCAN+rVV10's, and it agrees on the order of 8 of 8 pairs of bands 20 to 200 cm⁻¹ apart. PBEsol's wavenumbers lie a mean 2.7% below r²SCAN+rVV10's, and it agrees on the order of 8 of 8 pairs of bands 20 to 200 cm⁻¹ apart.", "positions_Å": "Si49 6.09 5.08 13.84; Ge50 8.78 7.78 13.89; Ge54 2.25 8.90 13.91; H74 8.32 8.14 15.31; H78 2.62 8.59 15.37; Mo81 5.10 6.10 15.94; O82 6.11 5.64 17.21; O83 5.29 7.76 15.63; Cl84 2.93 5.50 16.23"}, "difference_spectrum": {"about": "r²SCAN+rVV10's harmonic spectrum of the moving groups alone, after the step less before, for a field along the normal, with Gaussian lines 20 cm⁻¹ wide at half height. These are its largest peaks above 1070 cm⁻¹ that come from the bands given, each as the km/mol of one line of the same height. A band that only shifts makes a loss beside a gain, though one of the two can be too low or too weak to be listed. Gases aren't included. Nor are any groups that were held, whose intensities can change by as much or more, as an adsorbate screens or turns them.", "peaks": [{"per_cm": 2158, "mostly": "Si–H stretch of SiH on two Ge and Si"}, {"per_cm": 2096, "mostly": "Ge–H stretch of GeH on Ge and two Si"}, {"per_cm": 2066, "mostly": "Ge–H stretch of GeH on three Si"}], "held_groups": "By PBEsol's forces in fields of ±0.1 V/Å, and with each bond as a local mode, the held bonds' stretches' summed normal intensity goes from 53 to 22 km/mol for 2 Ge–H and from 40 to 19 km/mol for 3 Si–H."}, "run_times": ["r²SCAN+rVV10 relaxation in VASP, after a rough warm-up in PBEsol, 2 runs (80 to 83 atoms): 532 to 885 s each on 32 vCPUs (AMD EPYC).", "r²SCAN+rVV10 force constants and dipole derivatives by finite differences in VASP, after a rough warm-up in PBEsol, 6 runs (80 to 83 atoms): 1,789 to 11,376 s each on 32 vCPUs (AMD EPYC).", "r²SCAN+rVV10 forces in two fields along the normal in VASP, after a rough warm-up in PBEsol, 2 runs (80 to 83 atoms): 685 to 847 s each on 32 vCPUs (AMD EPYC).", "rev-vdW-DF2 relaxation in VASP, after a rough warm-up in PBEsol, 2 runs (80 to 83 atoms): 898 to 1,431 s each on 16 vCPUs (AMD EPYC).", "rev-vdW-DF2 force constants and dipole derivatives by finite differences in VASP, after a rough warm-up in PBEsol, 5 runs (80 to 83 atoms): 1,408 to 13,972 s each on 16 vCPUs (AMD EPYC, Intel Xeon).", "rev-vdW-DF2 forces in two fields along the normal in VASP, after a rough warm-up in PBEsol, 2 runs (80 to 83 atoms): 579 to 656 s each on 16 vCPUs (AMD EPYC).", "PBEsol relaxation in VASP, after a rough warm-up in PBEsol, 2 runs (80 to 83 atoms): 316 to 1,289 s each on 16 vCPUs (AMD EPYC).", "PBEsol force constants and dipole derivatives by finite differences in VASP, after a rough warm-up in PBEsol, 5 runs (80 to 83 atoms): 681 to 5,852 s each on 16 vCPUs (AMD EPYC, Intel Xeon).", "PBEsol Born charges by perturbation theory in VASP, after a rough warm-up in PBEsol, 2 runs (80 to 83 atoms): 1,087 to 3,887 s each on 16 vCPUs (AMD EPYC).", "PBEsol forces in two fields along the normal in VASP, after a rough warm-up in PBEsol, 2 runs (80 to 83 atoms): 406 to 415 s each on 16 vCPUs (AMD EPYC, Intel Xeon)."]}